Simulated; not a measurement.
{"material": "Pmc2₁ ScAlN₂(110) on P6₃/mmc Ru(10-11)", "what": "A dielectric film's permittivity, and the inverse capacitance of its ideal interface, calculated in r²SCAN+rVV10", "check_against_measurements": "The interface capacitance from this method failed its check against measurements, so it is only an ideal, abrupt interface's and shouldn't be taken for a real device's. On six measured capacitors it did worse than guessing, being about 60 m²/F too low for two of amorphous Al₂O₃, for which sapphire stood in, and from 7 too low to 9 too high for the others. The permittivities were far better than guessing, but also missed the bars that were set beforehand: the static one through a few crystals with soft modes, and the electronic one narrowly.", "cell": {"method": "Both lattices are from r²SCAN+rVV10 in VASP, and the electrode is strained to fit the film. This is the pair's smallest fit, whose faces needn't be those that would grow. The learned potential PET-MAD, with D3's dispersion, relaxed 32 placings and chose the endings and how the two lie. r²SCAN+rVV10 in our DFT code then relaxed the stack to 0.01 eV/Å, within any symmetry that it nearly had, and with the electrode's last 3 Å held where that potential left it. The DFT runs have no spin. It wasn't searched for unstable modes, and nothing tests whether the two would react.", "film": {"bulk_lattice_lengths_A": [3.322, 5.916, 4.934], "atoms": 128, "thickness_between_outer_atoms_A": 21.4, "plane_at_the_interface_before_relaxing": "4 N and 2 Al and 2 Sc"}, "electrode": {"bulk_lattice_lengths_A": [2.699, 2.699, 4.267], "atoms": 50, "thickness_between_outer_atoms_A": 8.5, "plane_at_the_interface_before_relaxing": "10 Ru", "strain_in_the_plane": "+1.4% and +0.5%"}, "shortest_distance_across": "2.01 Å, from the electrode's Ru to the film's N"}, "warnings": ["The film is one ordered cell that stands in for an alloy, and its face is named on that cell's axes."], "definitions": "The permittivity is along the film's normal. For a film of thickness t, 1/C per area is t/(ε ε₀) plus this one interface's inverse capacitance, and a capacitor's other interface adds its own. t counts from where the film would begin if all its atoms had the density of its middle, and each Å by which that plane is moved into the film adds 11.29/ε m²/F. A negative value only means that the film acts thinner than t. The added oxide thickness is the same quantity in Å of SiO₂. The electrode's imperfect screening is included. A small part of that, the Fermi level's rise within its bands, was worked out from its levels outside the program. Here t counts from 0.83 Å above the electrode's highest atom. Our DFT code's own output counts t from the input's dielectric_boundary, midway between the two sides, and lacks that small part, so it prints another value.", "with_relaxed_ions": {"method": "r²SCAN+rVV10, on 3×3 k-points with 0.15 eV of Gaussian smearing. A charged sheet over the film draws in 3×10¹² electrons per cm², and the values come from a straight line through the potential's change in the film. The ions relax in its field, at 0 K, with the film free along its normal and in shear but clamped in its plane. Constant forces cancel those that the first relaxation left.", "program": "Our DFT code (PAW, 500 eV)", "known_error": "The permittivity was a median of 4% from measurements at room temperature, on 39 crystals, but four of the five measured above 30 came out 18 to 110% too high. The inverse capacitance failed its check, and in trials on about 40 stacks a thicker film, a tighter relaxation or an electrode's finer k-mesh moved it by up to 0.8 m²/F, but for one that then fell into another structure.", "errors_from_the_lines_bend_and_any_leak_alone": {"permittivity": 0.03, "inverse_capacitance_m2_per_F": 0.03}, "static_permittivity": 10.3, "inverse_interface_capacitance_m2_per_F": -0.8, "added_oxide_thickness_A": -0.3}, "with_frozen_ions": {"method": "r²SCAN+rVV10, on 3×3 k-points with 0.15 eV of Gaussian smearing. A charged sheet over the film draws in 3×10¹² electrons per cm², and the values come from a straight line through the potential's change in the film. The ions are frozen.", "program": "Our DFT code (PAW, 500 eV)", "known_error": "The permittivity was 5% too high on average, against 36 measured crystals. This inverse capacitance wasn't compared with measurements. A k-mesh twice as fine moved it by up to 0.3 m²/F on ten electrodes. VASP repeated it within 0.5 on five of the six stacks that had a value in both codes.", "errors_from_the_lines_bend_and_any_leak_alone": {"permittivity": 0.01, "inverse_capacitance_m2_per_F": 0.04}, "electronic_permittivity": 5.37, "inverse_interface_capacitance_m2_per_F": -1.6, "added_oxide_thickness_A": -0.5}, "bulk_crystal": {"method": "The dielectric response of the film's bulk crystal in r²SCAN+rVV10, along the film's normal, at 0 K and in a fixed cell", "program": "our DFT code", "known_error": "Against measurements, the electronic value was 5% too high on average (41 crystals). The static one was a median of 5% off (43), but up to 60% too high where a mode is soft, and over three times too high in rutile.", "pressure_at_this_lattice_GPa": -0.7, "static_permittivity": 10.3, "electronic_permittivity": 5.37}, "structure": {"about": "As relaxed above. The first 128 atoms are the film's.", "cell_in_the_plane_A": [[4.934, 6.784], [-4.934, 6.784]], "symbols": "N Sc Al N N Al Sc N N Sc Al N N Al Sc N N Sc Al N N Al Sc N N Sc Al N N Al Sc N N Sc Al N N Al Sc N N Sc Al N N Al Sc N N Sc Al N N Al Sc N N Sc Al N N Al Sc N N Sc Al N N Al Sc N N Sc Al N N Al Sc N N Sc Al N N Al Sc N N Sc Al N N Al Sc N N Sc Al N N Al Sc N N Sc Al N N Al Sc N N Sc Al N N Al Sc N N Sc Al N N Al Sc N Ru Ru Ru Ru Ru Ru Ru Ru Ru Ru Ru Ru Ru Ru Ru Ru Ru Ru Ru Ru Ru Ru Ru Ru Ru Ru Ru Ru Ru Ru Ru Ru Ru Ru Ru Ru Ru Ru Ru Ru Ru Ru Ru Ru Ru Ru Ru Ru Ru Ru", "positions_A": "-0.42 9.90 37.39; -2.38 9.83 37.56; 2.69 6.39 37.09; 4.43 6.29 37.44; 1.96 4.78 36.64; 0.07 4.74 36.60; 0.01 8.05 36.57; -2.76 8.06 36.47; -0.30 11.53 34.64; 2.48 4.66 34.62; -2.34 8.03 34.56; -0.47 7.91 34.55; 2.00 6.45 33.75; 0.11 6.37 33.68; 0.01 9.67 33.64; -2.75 9.63 33.59; 4.65 6.38 31.77; 2.49 6.33 31.75; -2.34 9.65 31.69; -0.46 9.55 31.65; -2.93 8.09 30.84; 0.12 1.22 30.78; 0.03 11.31 30.75; 2.19 4.49 30.72; -0.28 8.01 28.88; -2.44 7.97 28.86; 2.59 4.50 28.82; -0.46 11.18 28.77; 2.00 2.95 27.95; 0.12 2.85 27.89; 0.03 12.94 27.86; 2.19 6.12 27.83; -0.28 9.65 25.99; -2.44 9.61 25.97; 2.59 6.13 25.93; -0.46 12.82 25.88; 2.01 4.59 25.05; 0.13 4.49 25.00; 0.03 7.80 24.97; -2.75 7.75 24.95; -0.28 11.29 23.10; 2.49 4.46 23.07; -2.34 7.76 23.05; -0.46 7.67 22.99; 2.01 6.23 22.15; 0.12 6.13 22.11; 0.04 9.43 22.09; -2.75 9.38 22.07; -0.28 12.93 20.22; 2.50 6.13 20.17; -2.34 9.38 20.17; -0.46 9.31 20.12; -2.92 7.87 19.24; 0.12 0.98 19.24; 0.01 11.08 19.21; 2.21 4.24 19.23; -0.30 7.81 17.37; -2.46 7.76 17.21; 2.60 4.27 17.35; -0.47 10.96 17.23; 1.95 2.80 16.44; 0.07 2.60 16.42; -0.04 12.76 16.28; 2.11 5.86 16.49; -0.42 3.11 37.39; 2.55 9.83 37.56; -2.24 6.39 37.09; -0.51 6.29 37.44; -2.97 4.78 36.64; 0.07 11.52 36.60; 0.01 1.26 36.57; 2.18 8.06 36.47; -0.30 4.75 34.64; -2.45 4.66 34.62; 2.60 8.03 34.56; -0.47 1.13 34.55; -2.93 6.45 33.75; 0.11 13.15 33.68; 0.01 2.89 33.64; 2.18 9.63 33.59; -0.28 6.38 31.77; -2.44 6.33 31.75; 2.59 9.65 31.69; -0.46 2.76 31.65; 2.00 8.09 30.84; 0.12 8.00 30.78; 0.03 4.53 30.75; -2.75 4.49 30.72; -0.28 1.23 28.88; 2.50 7.97 28.86; -2.34 4.50 28.82; -0.46 4.40 28.77; 2.00 9.74 27.95; 0.12 9.64 27.89; 0.03 6.16 27.86; -2.75 6.12 27.83; -0.28 2.86 25.99; 2.50 9.61 25.97; -2.34 6.13 25.93; -0.46 6.03 25.88; -2.93 4.59 25.05; 0.12 11.27 25.00; 0.03 1.01 24.97; 2.19 7.76 24.94; -0.28 4.50 23.10; -2.43 4.46 23.07; 2.59 7.77 23.04; -0.46 0.88 22.99; -2.93 6.23 22.16; 0.13 12.91 22.12; 0.03 2.65 22.09; 2.19 9.39 22.05; -0.28 6.15 20.22; -2.45 6.11 20.17; 2.59 9.40 20.15; -0.46 2.53 20.11; 2.01 7.89 19.22; 0.12 7.77 19.24; 0.05 4.29 19.22; -2.78 4.23 19.15; -0.30 0.99 17.38; 2.45 7.78 17.20; -2.36 4.25 17.29; -0.51 4.16 17.27; 1.94 9.62 16.12; 0.04 9.40 16.32; -0.04 5.97 16.33; -2.78 5.83 16.22; -0.13 4.32 6.00; 2.57 4.32 6.29; 0.99 5.67 7.94; 3.65 5.67 8.25; 2.15 4.31 9.99; -0.10 5.66 10.31; 3.34 5.67 12.02; 1.11 4.31 12.39; -0.49 5.65 13.86; 2.17 5.75 14.42; -0.13 7.03 6.00; 2.57 7.03 6.29; 0.99 8.39 7.94; 3.65 8.39 8.25; 2.15 7.03 9.98; -0.12 8.39 10.32; 3.31 8.41 11.98; 1.08 7.05 12.38; -0.54 8.37 14.00; 2.18 8.46 14.32; -0.13 9.74 6.00; 2.57 9.74 6.29; 0.99 11.10 7.94; -1.28 4.32 8.25; 2.16 9.74 9.98; -0.11 11.10 10.33; -1.67 4.31 12.00; 1.02 9.75 12.37; -0.59 11.07 14.02; -2.79 4.33 14.53; -0.13 12.46 6.00; -2.36 5.67 6.29; -3.94 7.03 7.94; -1.28 7.03 8.25; -2.77 5.67 9.98; -0.12 0.24 10.33; -1.64 7.02 11.97; -3.92 5.67 12.37; 4.40 7.08 13.95; -2.74 6.96 14.32; -0.13 1.60 6.00; -2.36 8.39 6.29; 0.99 2.96 7.94; -1.28 9.74 8.25; -2.78 8.39 9.98; -0.10 2.97 10.31; -1.60 9.74 12.01; 1.08 1.60 12.38; -0.49 2.98 13.94; 2.13 2.88 14.44"}, "run_times": ["structure search with the learned potential PET-MAD and D3 (178 atoms): 477 s on 16 vCPUs (AMD EPYC).", "r²SCAN+rVV10 relaxation of the stack in our DFT code (178 atoms): 330 s on 32 vCPUs (AMD EPYC).", "r²SCAN+rVV10 gating of the stack with frozen ions in our DFT code (178 atoms): 544 s on 32 vCPUs (AMD EPYC).", "r²SCAN+rVV10 gating of the stack with relaxed ions in our DFT code (178 atoms): 1,305 s on 60 vCPUs (Intel Xeon).", "r²SCAN+rVV10 dielectric response of the bulk crystal in our DFT code (8 atoms): 21 s on 16 vCPUs (AMD EPYC)."]}